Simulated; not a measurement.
{"formula": "PtIn2", "space_group": "Fm-3m", "property": "lattice thermal conductivity", "of": {"temperature_K": 600}, "method": {"name": "the phonons' Boltzmann equation with three-phonon, four-phonon and isotope scattering but none by electrons, and wave-like tunnelling between branches, on forces from r²SCAN", "program": "The DFT code, phono3py 4.13 and FourPhonon 1.3, with our own scripts for the force constants", "known_error": "In our tests near 300 K, some in PBEsol, crystals that were too anharmonic for this method or had imaginary modes came out at 0.3 to 4 times the measured value."}, "notes": ["In r²SCAN the crystal has no gap, or one of under 0.1 eV. Heat that electrons carry, which is most of a good metal's, is left out, and so is their scattering of phonons. In our test, InAs, InSb and black phosphorus, whose calculated gaps are under 0.1 eV, came within 13% of their measured conductivities. Cu, TiC and θ-TaN came within 15% of the lattice's part in published calculations that have that scattering, but W was 4 times as high. Al was about 2 to 3.5 times as high as published even without it.", "The supercells' electrons are smeared by 0.2 eV, which weakens any anomaly that comes from the Fermi surface.", "Wavevectors q are in the reciprocal axes of the conventional cell.", "The values leave out spin–orbit coupling."], "caution": "Some of these results are doubtful; see the notes after them.", "structure": {"cell": {"a": 6.404}, "sites": [["Pt", "4a", 0, 0, 0], ["In", "8c", 0.25, 0.25, 0.25]], "relaxed_in": "r²SCAN", "starting_structure": "a measured one from the Crystallography Open Database"}, "values": {"conductivity_W_per_m_K": null}, "ground_state": {"method": "r²SCAN", "program": "dft", "energy_above_hull_meV_per_atom": 0, "magnetic_order": "none"}, "notes_on_the_results": {"notes": ["The conductivity isn't settled at 600 K, since in displacements as large as thermal motion's the cubic forces are 34.1% of the harmonic ones, and we trust this perturbation theory only up to 30%. The fitted force constants give no imaginary phonon.", "The solution itself came to 2.48 W/(m K), as a mean over directions. That and the figures below may be far off, and count as no values. In our tests, crystals that were too anharmonic mostly came out at 0.4 to 0.9 times their measured conductivities, but CuI at 4 times. The force constants were fitted to the forces in 70 randomly displaced supercells, without the long-range forces of Born charges, which need a gap.", "The heat capacity is 1.88 MJ/(m³ K). In displacements as large as classical thermal motion's, the cubic forces are 34% of the harmonic ones. The strongest bonds set that figure, which says little of a loosely held atom. Over all the modes, most of which carry little heat, the phonons' widths are on average 4.0% of their frequencies. Four-phonon collisions make 18% of the scattering of those that carry the heat.", "Half of the heat is carried by phonons below 41 cm⁻¹, and nine tenths below 112, in a spectrum that reaches 165. Half is carried by free paths of over 14 nm, in modes that hold 1.6% of the heat capacity. Half is carried by phonons that are faster than 1.6 km/s, and half by those that live longer than 7.8 ps. These medians follow whichever modes still carry the heat, so more scattering can raise them.", "By frequency, in steps of 20 cm⁻¹ from zero, the shares of the heat are 24, 25, 16, 14, 6, 6 and 5%, with 3% above 140. By branch, counted from the lowest at each wavevector, the first 6 carry 24, 25, 35, 4, 4 and 5%, and the other 3 together 3%.", "These are the 8 modes with the largest shares of the heat on this mesh of 4,913 wavevectors, each with its number of equivalent wavevectors, its frequency, speed and lifetime, and their joint share: branch 3 at q = (1/17, 1/17, 1/17), ×8, 20 cm⁻¹, 3.7 km/s, 72 ps, 7.5%; branch 3 at q = (2/17, 0, 0), ×6, 23 cm⁻¹, 3.6 km/s, 55 ps, 4.0%; branch 3 at q = (3/17, 1/17, 1/17), ×24, 37 cm⁻¹, 3.5 km/s, 17 ps, 3.4%; branch 1 at q = (1/17, 1/17, 1/17), ×8, 9 cm⁻¹, 1.7 km/s, 120 ps, 2.7%; branch 2 at q = (1/17, 1/17, 1/17), ×8, 9 cm⁻¹, 1.7 km/s, 120 ps, 2.7%; branch 3 at q = (2/17, 2/17, 0), ×12, 32 cm⁻¹, 3.5 km/s, 21 ps, 2.4%; branch 1 at q = (3/17, 1/17, 1/17), ×24, 17 cm⁻¹, 1.6 km/s, 44 ps, 2.0%; branch 2 at q = (3/17, 1/17, 1/17), ×24, 17 cm⁻¹, 1.7 km/s, 40 ps, 1.9%. The modes nearest Γ also stand for the longer waves that the mesh misses, so their shares, and those of the lowest frequencies, depend on the mesh. The four-phonon rates are sampled at random, so the lifetime and share of a mode that is scattered mostly that way can be far off.", "It would be 24% higher without four-phonon scattering, the same with one isotope of each element, and 2% lower by relaxation times, which treat every collision as resisting the flow. Tunnelling between modes gives 4% of it, or 0.09 W/(m K), which is left out of the shares of the heat above. Tunnelling isn't calculated again for any figure in grains, with one isotope or without four-phonon scattering. Our own correction for the longest sound waves, which phono3py's mesh samples poorly, gives 10% of the conductivity. In grains of 100 nm, whose walls scatter every phonon, it is 1.83 W/(m K), or 74% as much.", "At 600 K its phonons are strongly damped. Heat then also shifts their frequencies, which is left out, and can change the value by a third or more.", "A separate calculation of its harmonic spectrum, by frozen waves, found no imaginary mode at its own wavevectors."]}, "run_times": {"this_property": ["Drawing of randomly displaced supercells: 1 s on 4 vCPUs (Intel Xeon).", "r²SCAN single point, 74 runs: from 7 s (18 atoms, 48 k-points) to 34 s (30 atoms, 80 k-points) on 16 vCPUs (AMD EPYC), summing to 20 min.", "phono3py and FourPhonon, phonon Boltzmann transport with three-phonon scattering and randomly sampled four-phonon processes, after a fit of force constants to given forces (3 atoms, 4,913 three-phonon q-points): 2.9 min on 16 vCPUs (AMD EPYC).", "Together these used 6.1 vCPU-hours."]}}